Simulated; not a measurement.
{"formula": "Mg6Ni2In", "space_group": "Immm", "property": "orbital make-up of the electronic states", "method": {"name": "r²SCAN, with Löwdin's projections of the states", "program": "our DFT code", "known_error": "In our tests on 61 crystals, our DFT code and VASP agreed within 0.05 eV on a centre and 1 point on a share nine times in ten, but another choice of orbitals often changes a share by 10 to 60% of itself, and typically moves a centre by 0.1 eV, or by 0.3 for an early metal's d and 0.7 for a metal's p."}, "notes": ["Our DFT code projects the states on free atoms' orbitals, made orthogonal by Löwdin's method, and our own script averages over energy, so counts and shares are approximate.", "A shell's centre is the mean energy of the middle 80% of its filled states, over all its element's atoms, and its marks are the means around their 10% and 90% points. Its count includes its share of the bonds, so a formally empty shell has one too.", "Energies are from the Fermi level, and states are counted down to −12 eV, or −17 for In 5s and In 5p. A shell may have gaps between its marks, so its centre is a mean and needn't be a level. Weight in a distant band can pull a mark far out, and the centre too.", "Densities of states are of both spins, and are converged to about 5%, except beside narrow peaks and in dips. Those at the Fermi level are averaged over about 0.1 eV, so beside a steep edge they take in its tail.", "These states are calculated without spin–orbit coupling, which would split In 5p."], "caution": "Some of these results are doubtful; see the notes after them.", "structure": {"cell": {"a": 8.22, "b": 8.811, "c": 9.441}, "sites": [["Mg", "8l", 0, 0.1882, 0.1674], ["Mg", "8m", 0.2898, 0, 0.2496], ["Mg", "8n", 0.3131, 0.2882, 0], ["Ni", "4e", 0.1685, 0, 0], ["Ni", "4i", 0, 0, 0.3787], ["In", "2b", 0, 0.5, 0.5], ["In", "2d", 0.5, 0, 0.5]], "relaxed_in": "r²SCAN", "starting_structure": "a calculated one from the Alexandria database"}, "values": {"filled_shells": {"Ni 3d": {"electrons_per_atom": 9.1, "centre_eV": -1.65, "lower_mark_eV": -2.5, "upper_mark_eV": -0.8}, "In 5s": {"electrons_per_atom": 1.6, "centre_eV": -6.01, "lower_mark_eV": -7.8, "upper_mark_eV": -2.3}, "In 5p": {"electrons_per_atom": 3.7, "centre_eV": -2.68, "lower_mark_eV": -5.1, "upper_mark_eV": -0.5}}, "states_at_the_fermi_level_per_eV_per_atom": 0.42, "mean_states_per_eV_per_atom_in_ranges_from_the_fermi_level": {"−1.5 to 0 eV": 0.81, "−0.3 to 0 eV": 0.51, "0 to 0.3 eV": 0.38, "0 to 1.5 eV": 0.35}, "shares_at_the_fermi_level_percent": {"Ni 3d": 29, "In 5p": 15, "In 5s": 1, "the rest": 55}, "states_at_the_fermi_level_per_eV_per_atom_of_its_element": {"Ni 3d": 0.55, "In 5s": 0.052, "In 5p": 0.55}}, "ground_state": {"method": "r²SCAN", "program": "our DFT code", "energy_above_hull_meV_per_atom": 20, "magnetic_order": "none"}, "notes_on_the_results": {"notes": ["Within 1.5 eV of the Fermi level the density of states, per eV and atom and averaged over about 0.1 eV, is highest (2.01) at −1.35 eV. It stays above half of that from −2.33 to −1.18 eV, which reaches beyond those 1.5 eV. Within 1.5 eV of the Fermi level it is lowest (0.28) at +0.85 eV.", "The rest of the states lies in shells that aren't named, such as most elements' outer s, or in no orbital, as between the atoms. At the Fermi level it is so large that the named shells are a poor description. Most metals' empty p shells aren't projected on, so their neighbours' counts and shares take in part of that weight."]}, "run_times": {"this_property": ["Our DFT code, r²SCAN single point with density of states (18 atoms, 6×6×6 k-mesh, 11×11×11 k-mesh for the density of states): 64 s on 16 vCPUs (AMD EPYC)."]}}